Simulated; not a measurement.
{"series": "on bare Si(100), with buckled dimers (p(2×2)): MCl₄ dissociates at its bond to Cl", "what_changes": "the central atom M", "about": "These values are gathered from the members' own records, and the series may have further members that aren't given here. A pair of members is compared in the methods that have both. The methods disagree on it if two put it in opposite orders, each by more than any stated margin, and it's otherwise too close to tell if one is within that margin. Signs are counted likewise. A percentage is null where the mean size is within the margin. Agreement between methods doesn't show that they're right.", "quantities": [{"quantity": "the adsorption energy, in eV", "methods_and_checks": ["Plane-wave PAW DFT on slabs in VASP 6.6.1, with no zero-point terms. A learned potential proposed the structures, r²SCAN+rVV10 converged them, and any other method is a single point on those. This sort of step missed our check against measurements. Against 2 measured activation energies of water's and methanol's sticking on Si(001), with zero-point terms added, r²SCAN+rVV10 was off by 0.45 eV on average (123% of their mean size), and too low in each. On the same structures the error was 0.27 eV (74%) in HSE06-D3(BJ), 0.33 eV (92%) in rev-vdW-DF2, 0.15 eV (40%) in RPBE. An apparent activation energy of sticking is only a rough measure of the saddle's energy from the gas. No precursor was checked. These checks, and any counts of repeated searches, are from calculations in our DFT code, another code. On our DFT code's structures for 81 cases, VASP's barriers and energies differed from that code's by a mean 0.016 eV in r²SCAN+rVV10 (1.4% of their mean size), by 0.009 eV or less in HSE06-D3(BJ) and RPBE (under 1%), and by 0.031 eV in rev-vdW-DF2 (3%). In the 38 quickest of 64 cases that were repeated whole, r²SCAN+rVV10's values differed by a median 0.013 eV (1%). But three of those searches ended with another path or site, and had values up to fourfold, or 1.5 eV, apart. RPBE has no dispersion term, so can put a state that dispersion binds, as it does a large adsorbed molecule, far too high. The methods' agreement is therefore also counted without it."], "members": [{"member": "Si", "r²SCAN+rVV10": -0.44, "HSE06-D3(BJ)": -0.62, "rev-vdW-DF2": -0.48, "RPBE": 0.24}, {"member": "Zr", "note": "Its own record lists a doubt. Its path starts with one bond already parted, for which no saddle was located.", "r²SCAN+rVV10": -1.76, "HSE06-D3(BJ)": -1.9, "rev-vdW-DF2": -1.57, "RPBE": -0.46}], "agreement": {"margin": 0.03, "all methods but RPBE": {"on_each_member's_sign": {"agree": 2, "disagree": 0}, "on_each_pair's_order": {"agree": 1, "disagree": 0}}, "all methods": {"on_each_member's_sign": {"agree": 1, "disagree": 1}, "on_each_pair's_order": {"agree": 1, "disagree": 0}}, "HSE06-D3(BJ) against r²SCAN+rVV10": {"on_each_member's_sign": {"agree": 2, "disagree": 0}, "on_each_pair's_order": {"agree": 1, "disagree": 0}, "mean_difference": -0.16, "mean_absolute_difference_as_percent_of_the_mean_size": 14.5, "mean_absolute_difference_in_changes_between_members_as_percent_of_their_mean_size": 3.0}, "rev-vdW-DF2 against r²SCAN+rVV10": {"on_each_member's_sign": {"agree": 2, "disagree": 0}, "on_each_pair's_order": {"agree": 1, "disagree": 0}, "mean_difference": 0.075, "mean_absolute_difference_as_percent_of_the_mean_size": 10.5, "mean_absolute_difference_in_changes_between_members_as_percent_of_their_mean_size": 17.4}, "RPBE against r²SCAN+rVV10": {"on_each_member's_sign": {"agree": 1, "disagree": 1}, "on_each_pair's_order": {"agree": 1, "disagree": 0}, "mean_difference": 0.99, "mean_absolute_difference_as_percent_of_the_mean_size": 90.0, "mean_absolute_difference_in_changes_between_members_as_percent_of_their_mean_size": 47.0}}}, {"quantity": "the reaction energy, in eV", "methods_and_checks": ["Plane-wave PAW DFT on slabs in VASP 6.6.1, with no zero-point terms. A learned potential proposed the structures, r²SCAN+rVV10 converged them, and any other method is a single point on those. This sort of step missed our check against measurements. Against 2 measured activation energies of water's and methanol's sticking on Si(001), with zero-point terms added, r²SCAN+rVV10 was off by 0.45 eV on average (123% of their mean size), and too low in each. On the same structures the error was 0.27 eV (74%) in HSE06-D3(BJ), 0.33 eV (92%) in rev-vdW-DF2, 0.15 eV (40%) in RPBE. An apparent activation energy of sticking is only a rough measure of the saddle's energy from the gas. No precursor was checked. These checks, and any counts of repeated searches, are from calculations in our DFT code, another code. On our DFT code's structures for 81 cases, VASP's barriers and energies differed from that code's by a mean 0.016 eV in r²SCAN+rVV10 (1.4% of their mean size), by 0.009 eV or less in HSE06-D3(BJ) and RPBE (under 1%), and by 0.031 eV in rev-vdW-DF2 (3%). In the 38 quickest of 64 cases that were repeated whole, r²SCAN+rVV10's values differed by a median 0.013 eV (1%). But three of those searches ended with another path or site, and had values up to fourfold, or 1.5 eV, apart. RPBE has no dispersion term, so can put a state that dispersion binds, as it does a large adsorbed molecule, far too high. The methods' agreement is therefore also counted without it."], "members": [{"member": "Si", "r²SCAN+rVV10": -2.61, "HSE06-D3(BJ)": -2.82, "rev-vdW-DF2": -2.5, "RPBE": -1.61}, {"member": "Zr", "note": "Its own record lists a doubt.", "r²SCAN+rVV10": -2.39, "HSE06-D3(BJ)": -2.56, "rev-vdW-DF2": -2.15, "RPBE": -1.0}], "agreement": {"margin": 0.03, "all methods but RPBE": {"on_each_member's_sign": {"agree": 2, "disagree": 0}, "on_each_pair's_order": {"agree": 1, "disagree": 0}}, "all methods": {"on_each_member's_sign": {"agree": 2, "disagree": 0}, "on_each_pair's_order": {"agree": 1, "disagree": 0}}, "HSE06-D3(BJ) against r²SCAN+rVV10": {"on_each_member's_sign": {"agree": 2, "disagree": 0}, "on_each_pair's_order": {"agree": 1, "disagree": 0}, "mean_difference": -0.19, "mean_absolute_difference_as_percent_of_the_mean_size": 7.6, "mean_absolute_difference_in_changes_between_members_as_percent_of_their_mean_size": 18.2}, "rev-vdW-DF2 against r²SCAN+rVV10": {"on_each_member's_sign": {"agree": 2, "disagree": 0}, "on_each_pair's_order": {"agree": 1, "disagree": 0}, "mean_difference": 0.175, "mean_absolute_difference_as_percent_of_the_mean_size": 7.0, "mean_absolute_difference_in_changes_between_members_as_percent_of_their_mean_size": 59.1}, "RPBE against r²SCAN+rVV10": {"on_each_member's_sign": {"agree": 2, "disagree": 0}, "on_each_pair's_order": {"agree": 1, "disagree": 0}, "mean_difference": 1.19, "mean_absolute_difference_as_percent_of_the_mean_size": 47.8, "mean_absolute_difference_in_changes_between_members_as_percent_of_their_mean_size": 177.3}}}]}